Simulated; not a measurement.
{"formula": "BiRhO3", "space_group": "Cmcm", "property": "electric field gradients and quadrupole couplings", "method": {"name": "r²SCAN", "program": "dft", "known_error": "In our tests on 74 crystals, 83 quadrupole couplings of various elements lay typically 10% from the measured ones, and within 25% four times in five, though small ones can be far off."}, "notes": ["The gradients are for atoms at rest. Vzz is the tensor's principal value of largest size. A coupling is the size of eQVzz/h, for the isotope's tabulated quadrupole moment Q (Stone, IAEA, INDC(NDS)-0833, 2021, and for Bi arXiv:2503.19488). A site's number counts its element's sites in the structure's order. The gradients are calculated with harder PAW data than usual, which can change the gradients at elements other than Bi by about a tenth.", "Spin–orbit coupling is left out, which can move the gradients at and beside Bi. In our tests it moved some heavy elements' by next to nothing, and Bi's in Bi₂Se₃ by over half."], "caution": "Some of these results are doubtful; see the notes after them.", "values": {"sites": {"Bi": {"Vzz_1e21_V_per_m2": -30.9, "asymmetry": 0.13, "Vzz_axis": "along b", "isotope": "209Bi", "quadrupole_coupling_size_MHz": 315, "highest_NQR_line_MHz": 52.4}, "Rh": {"Vzz_1e21_V_per_m2": -4.48, "asymmetry": 0.53}, "O1": {"Vzz_1e21_V_per_m2": -5.34, "asymmetry": 0.64, "isotope": "17O", "quadrupole_coupling_size_MHz": 3.31, "highest_NQR_line_MHz": 0.929}, "O2": {"Vzz_1e21_V_per_m2": -5.48, "asymmetry": 0.98, "isotope": "17O", "quadrupole_coupling_size_MHz": 3.39, "highest_NQR_line_MHz": 0.9}}}, "structure": {"cell": {"a": 3.274, "b": 9.931, "c": 7.494}, "sites": [["Bi", "4c", 0, 0.2615, 0.25], ["Rh", "4a", 0, 0, 0], ["O", "4c", 0, 0.9196, 0.25], ["O", "8f", 0, 0.3715, 0.5292]], "relaxed_in": "r²SCAN", "starting_structure": "a guess, made by putting other elements into another crystal's structure, and relaxing or resizing it with learned potentials"}, "ground_state": {"method": "r²SCAN", "program": "dft", "energy_above_hull_meV_per_atom": 1, "magnetic_order": "none"}, "notes_on_the_results": {"notes": ["By Löwdin's projections, Bi's p orbital along the axis of Vzz holds 0.62 electrons, and the two across it 0.54 each on average. These counts move charge from anions to cations, so they compare only between sites with like neighbours, and to about 0.03 electron. In our tests an imbalance of under 0.2 electron followed the gradient poorly.", "Where the asymmetry is near 1, Vzz's sign and axis say little.", "The remaining notes are on the crystal's structure and ground state.", "In our tests on compounds of Rh, Ir, Pd, Pt or Au with oxygen or a halogen, so narrow a gap in r²SCAN was typically 45 to 65% narrower than HSE06's, which may itself be too wide."]}, "run_times": {"this_property": ["r²SCAN single point with electric field gradients (10 atoms, 324 k-points, 800 eV cutoff): 33 s on 4 vCPUs (AMD EPYC).", "r²SCAN single point (10 atoms, 324 k-points): 14 s on 4 vCPUs (AMD EPYC).", "Together these used 3.1 vCPU-minutes."]}}